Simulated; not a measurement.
{"material": "amorphous SiO₂/largely crystalline HfO₂ with an oxide layer of Ra", "family": "dipole layers between amorphous silica and largely crystalline hafnia", "design": {"dopant": "Ra", "codopant": null, "share": 50}, "added_cations_1e14_per_cm2": {"Ra": 7.26}, "method": "Learned potentials made this structure. NEP89 quenched the two films, and PET-MAD relaxed them, and then, with every mass set to 25 u, melted the middle of the stack at 5000 K, held it at 3200 K for 4.5 ps, cooled it to 1400 K in 9 ps and then to 100 K, and relaxed it. r²SCAN at 500 eV (PAW, Γ point, dipole correction) then relaxed it for up to 12 steps, towards 0.12 eV/Å. Atoms tagged 0 stayed where the potentials put them, and those tagged 2 moved as one body. The undoped stacks' and crystalline oxides' values were calculated beforehand in the DFT code, with the same PAW files. A threshold shift is the vacuum step of a blank, which is the same stack with a layer of HfO₂, less this stack's.", "check_against_measurements": "This method missed its check: for six elements, differences between mean shifts were 0.32 V off, where 0.25 was allowed and predicting no change gives 0.44. That supports a large change's direction, and not its size. The other quantities are unchecked. No measured shift was compared for Ra.", "limits": "There is no silicon channel, gate metal or fixed charge, and the layer was put at the interface by hand. The potentials have no explicit long-range electrostatics. PET-MAD's energies favour large dipoles more than r²SCAN's do, so it probably exaggerates differences between layers. The slab's free faces can set its gap. The melt's height is fixed by an assumed volume for each oxide, which the added thickness mostly repeats.", "note": "This is one small glass. Its step scatters from glass to glass by 0.6 to 1.2 V, depending on the layer, so only the mean of many is a prediction. A state's shares are as the DFT code divides it among the atoms, and another division would give other shares.", "zero_of_the_shifts": "The blank only adds HfO₂ to HfO₂, which should shift nothing, yet its vacuum step lies 0.26 ± 0.05 V from that of the stack with no layer, for an unknown cause. So the zero of these shifts is unsure by about that much, and those from the blank were mostly more negative than the measured ones.", "threshold_shift_of_all_cells_V": {"mean": -1.057, "standard_error": 0.083, "cells": 127, "mean_from_the_stack_with_no_layer": -0.793}, "r2SCAN": {"vacuum_step_hafnia_less_silica_eV": -0.035, "slab_gap_eV": 3.84, "highest_filled_state_shares": {"O": 0.95, "Si": 0.0, "Hf": 0.04, "Ra": 0.02}, "lowest_empty_state_shares": {"O": 0.62, "Si": 0.26, "Hf": 0.01, "Ra": 0.11}, "threshold_shift_V": -0.931, "largest_force_left_eV_per_angstrom": 0.101, "dopants": {"Ra": {"effective_coordination_number": 5.94, "oxygen_bond_angstrom": 2.802, "share_of_its_oxygens_on_Si": 0.41, "share_of_its_oxygens_on_Hf": 0.7}}, "Si_O_Si_bridges": 43, "oxygens_on_one_Si": 10, "O_O_bonds": 0}, "HSE06_on_that_structure": {"vacuum_step_hafnia_less_silica_eV": -0.153, "slab_gap_eV": 4.826}, "structure_from_the_learned_potentials": {"cell_angstrom": [10.5, 10.5, 30.0], "elements": "O Si Si Si O O O Si O O O O O O O Si O O Si Si O O Si O O Si O O Si O Si O Si O Si O O O Si O O O O O Si Si O O O Si O O O O Si O O Si O O O O O Si O Si O Si Si Si O O O O Hf O O O Hf Hf O Hf O Hf Hf O O Hf O O O O Hf O O O O Hf Hf O O O Hf O O Hf O O O O Hf O Hf Hf O O Hf Hf Hf O O O O O O O O O Hf O O Hf Hf Hf Hf O O O O Hf O O O O Ra O Ra O Ra O O O Ra Ra O O O Ra Ra Ra", "tags": "0001010110010101001110110111000101111000000100001001010101111010110001011212121111122222121211121222222211212221121212112122121111212212112221111111111111111111", "positions_angstrom": [[7.743, 0.365, 5.591], [9.655, 6.299, 8.21], [7.18, 1.645, 6.466], [6.235, 3.09, 12.472], [1.966, 5.513, 5.793], [2.53, 4.172, 9.56], [10.245, 7.582, 7.425], [2.167, 8.957, 10.268], [1.679, 10.338, 10.974], [6.762, 8.245, 5.396], [7.498, 1.3, 8.044], [5.557, 9.502, 12.322], [8.402, 5.485, 7.559], [6.188, 4.421, 11.451], [0.429, 5.288, 8.131], [9.489, 0.069, 11.921], [3.124, 0.401, 6.817], [3.268, 7.054, 7.555], [9.97, 7.735, 10.875], [2.332, 3.92, 11.137], [5.089, 6.796, 12.234], [9.973, 4.476, 5.839], [4.941, 5.5, 11.24], [3.746, 4.512, 11.733], [5.882, 6.712, 7.384], [8.744, 5.222, 15.062], [9.663, 7.01, 12.239], [6.971, 10.204, 10.179], [1.796, 0.036, 7.687], [5.55, 1.588, 6.266], [4.544, 6.226, 8.142], [1.086, 7.786, 10.551], [3.195, 3.532, 8.234], [9.275, 6.798, 9.699], [5.865, 4.227, 15.133], [5.731, 1.624, 11.82], [10.243, 10.473, 13.314], [1.057, 1.199, 8.582], [6.973, 10.341, 8.593], [4.412, 6.795, 5.257], [4.245, 4.676, 7.759], [9.366, 8.758, 5.405], [4.045, 2.17, 8.342], [5.269, 3.425, 13.791], [7.913, 9.271, 5.986], [8.308, 4.665, 6.162], [7.144, 5.593, 5.358], [2.264, 9.379, 8.733], [4.838, 5.153, 15.964], [2.872, 6.86, 5.977], [5.365, 10.351, 8.235], [4.819, 6.156, 9.761], [7.734, 9.245, 7.634], [3.572, 8.506, 10.911], [6.051, 6.814, 5.772], [10.049, 1.303, 10.916], [7.751, 3.126, 6.136], [6.492, 0.16, 11.649], [9.483, 9.283, 10.901], [3.51, 8.497, 13.624], [7.718, 2.901, 12.969], [1.903, 3.441, 7.222], [2.022, 2.288, 11.073], [0.908, 4.65, 6.699], [1.242, 4.563, 12.075], [4.391, 8.291, 12.306], [0.64, 10.018, 6.716], [0.274, 8.526, 6.225], [4.538, 0.976, 7.384], [1.081, 1.206, 10.288], [1.712, 7.989, 5.587], [7.913, 0.258, 12.416], [0.922, 6.372, 16.166], [2.23, 5.754, 22.922], [9.832, 6.103, 17.442], [10.203, 2.258, 22.715], [8.676, 7.722, 20.614], [2.231, 9.254, 22.925], [5.305, 2.241, 20.615], [7.403, 6.022, 20.009], [7.145, 5.113, 14.644], [0.272, 5.84, 20.521], [8.875, 10.206, 19.855], [3.696, 9.253, 24.322], [6.361, 0.51, 23.22], [7.476, 2.261, 22.923], [4.948, 5.759, 22.738], [6.361, 7.508, 23.221], [9.115, 4.383, 16.424], [4.991, 0.507, 24.695], [5.398, 5.577, 19.013], [7.806, 4.01, 24.739], [10.42, 9.01, 20.262], [6.278, 4.027, 21.075], [0.99, 3.972, 21.054], [7.473, 9.26, 22.925], [3.936, 3.438, 19.772], [3.696, 2.252, 24.322], [8.953, 2.258, 24.303], [10.245, 7.508, 24.67], [7.805, 0.511, 24.738], [10.202, 5.757, 22.715], [3.695, 5.753, 24.32], [4.948, 9.258, 22.739], [2.929, 4.336, 17.513], [2.33, 0.566, 17.754], [2.548, 7.502, 24.738], [0.332, 4.788, 18.615], [2.548, 4.003, 24.738], [4.992, 7.504, 24.695], [1.116, 0.503, 23.203], [0.081, 7.376, 18.871], [4.307, 6.057, 20.664], [1.116, 4.003, 23.2], [1.752, 9.496, 19.036], [2.548, 0.503, 24.743], [1.995, 3.726, 19.216], [8.953, 5.757, 24.303], [4.831, 3.751, 17.754], [1.135, 0.112, 21.122], [10.246, 4.005, 24.671], [6.2, 7.354, 21.052], [10.244, 0.508, 24.671], [4.992, 4.007, 24.696], [7.91, 6.488, 18.156], [4.949, 2.26, 22.739], [6.119, 2.189, 18.756], [1.612, 0.377, 15.996], [2.944, 9.665, 20.759], [3.772, 7.924, 20.342], [2.231, 2.252, 22.924], [7.22, 9.237, 20.47], [1.116, 7.504, 23.2], [8.952, 9.258, 24.303], [5.498, 0.4, 17.778], [7.475, 5.758, 22.923], [2.478, 5.706, 19.947], [9.761, 4.685, 13.965], [7.806, 7.508, 24.737], [6.361, 4.009, 23.221], [10.201, 9.258, 22.715], [6.479, 0.558, 21.119], [1.096, 7.62, 21.184], [8.949, 4.955, 20.405], [1.667, 4.15, 15.036], [1.223, 1.991, 18.632], [0.624, 8.086, 14.103], [3.997, 0.607, 19.927], [6.496, 7.726, 16.273], [8.877, 6.801, 15.536], [3.944, 1.861, 17.248], [6.231, 3.122, 16.246], [3.822, 0.469, 14.543], [2.766, 7.32, 17.708], [6.392, 0.099, 16.066], [3.943, 9.758, 17.188], [6.343, 9.317, 18.719], [8.45, 1.53, 15.116], [9.286, 4.416, 11.457], [9.27, 2.326, 20.203]]}, "structure_after_r2SCAN": {"cell_angstrom": [10.5, 10.5, 30.0], "elements": "O Si Si Si O O O Si O O O O O O O Si O O Si Si O O Si O O Si O O Si O Si O Si O Si O O O Si O O O O O Si Si O O O Si O O O O Si O O Si O O O O O Si O Si O Si Si Si O O O O Hf O O O Hf Hf O Hf O Hf Hf O O Hf O O O O Hf O O O O Hf Hf O O O Hf O O Hf O O O O Hf O Hf Hf O O Hf Hf Hf O O O O O O O O O Hf O O Hf Hf Hf Hf O O O O Hf O O O O Ra O Ra O Ra O O O Ra Ra O O O Ra Ra Ra", "tags": "0001010110010101001110110111000101111000000100001001010101111010110001011212121111122222121211121222222211212221121212112122121111212212112221111111111111111111", "positions_angstrom": [[7.743, 0.365, 5.591], [9.655, 6.299, 8.21], [7.18, 1.645, 6.466], [6.317, 3.012, 12.44], [1.966, 5.513, 5.793], [2.514, 4.213, 9.517], [10.245, 7.582, 7.425], [2.209, 8.929, 10.269], [1.727, 10.315, 10.96], [6.762, 8.245, 5.396], [7.498, 1.3, 8.044], [5.615, 9.417, 12.275], [8.402, 5.485, 7.559], [6.288, 4.336, 11.393], [0.429, 5.288, 8.131], [9.537, 0.001, 11.92], [3.124, 0.401, 6.817], [3.268, 7.054, 7.555], [10.047, 7.693, 10.917], [2.391, 3.897, 11.087], [5.143, 6.714, 12.168], [9.973, 4.476, 5.839], [5.036, 5.407, 11.193], [3.86, 4.376, 11.621], [5.882, 6.712, 7.384], [8.962, 4.983, 15.056], [9.788, 6.994, 12.294], [7.01, 10.181, 10.158], [1.796, 0.036, 7.687], [5.55, 1.588, 6.266], [4.544, 6.226, 8.142], [1.146, 7.747, 10.519], [3.195, 3.532, 8.234], [9.319, 6.776, 9.711], [6.036, 4.08, 15.104], [5.77, 1.544, 11.817], [10.313, 10.436, 13.294], [1.057, 1.199, 8.582], [6.973, 10.341, 8.593], [4.412, 6.795, 5.257], [4.245, 4.676, 7.759], [9.366, 8.758, 5.405], [4.045, 2.17, 8.342], [5.353, 3.399, 13.741], [7.913, 9.271, 5.986], [8.308, 4.665, 6.162], [7.144, 5.593, 5.358], [2.264, 9.379, 8.733], [5.046, 4.998, 15.977], [2.872, 6.86, 5.977], [5.365, 10.351, 8.235], [4.884, 6.114, 9.73], [7.734, 9.245, 7.634], [3.648, 8.472, 10.826], [6.051, 6.814, 5.772], [10.075, 1.256, 10.916], [7.751, 3.126, 6.136], [6.549, 0.094, 11.65], [9.542, 9.238, 10.872], [3.552, 8.4, 13.525], [7.794, 2.787, 12.916], [1.903, 3.441, 7.222], [2.056, 2.282, 10.978], [0.908, 4.65, 6.699], [1.363, 4.566, 12.05], [4.448, 8.212, 12.23], [0.64, 10.018, 6.716], [0.274, 8.526, 6.225], [4.538, 0.976, 7.384], [1.099, 1.168, 10.295], [1.712, 7.989, 5.587], [7.962, 0.161, 12.416], [1.22, 6.088, 16.153], [2.548, 5.33, 22.896], [10.168, 5.726, 17.402], [10.521, 1.834, 22.69], [9.005, 7.304, 20.63], [2.549, 8.83, 22.899], [5.619, 1.818, 20.571], [7.739, 5.597, 20.012], [7.345, 4.947, 14.668], [0.599, 5.403, 20.477], [9.218, 9.771, 19.806], [4.014, 8.829, 24.297], [6.679, 0.086, 23.195], [7.794, 1.837, 22.898], [5.266, 5.335, 22.713], [6.679, 7.084, 23.195], [9.325, 4.069, 16.373], [5.309, 0.083, 24.67], [5.676, 5.152, 18.961], [8.124, 3.586, 24.714], [10.753, 8.578, 20.22], [6.55, 3.64, 21.056], [1.307, 3.537, 21.025], [7.791, 8.836, 22.9], [4.217, 2.976, 19.732], [4.014, 1.828, 24.297], [9.271, 1.834, 24.278], [10.563, 7.084, 24.644], [8.123, 0.087, 24.712], [10.52, 5.333, 22.69], [4.013, 5.329, 24.295], [5.266, 8.834, 22.714], [3.193, 3.858, 17.435], [2.637, 0.099, 17.708], [2.866, 7.078, 24.713], [0.637, 4.37, 18.574], [2.866, 3.579, 24.713], [5.31, 7.08, 24.67], [1.434, 0.079, 23.178], [0.394, 6.958, 18.859], [4.627, 5.59, 20.636], [1.434, 3.579, 23.175], [2.093, 9.049, 19.01], [2.866, 0.079, 24.718], [2.265, 3.267, 19.142], [9.271, 5.333, 24.277], [5.087, 3.364, 17.731], [1.451, -0.33, 21.104], [10.564, 3.581, 24.646], [6.528, 6.934, 21.04], [10.562, 0.084, 24.645], [5.31, 3.583, 24.671], [8.253, 6.083, 18.197], [5.267, 1.836, 22.714], [6.442, 1.819, 18.726], [1.891, -0.134, 15.972], [3.262, 9.202, 20.72], [4.103, 7.465, 20.342], [2.549, 1.828, 22.899], [7.573, 8.831, 20.452], [1.434, 7.08, 23.175], [9.27, 8.834, 24.278], [5.821, -0.002, 17.788], [7.793, 5.334, 22.898], [2.806, 5.243, 19.922], [9.925, 4.417, 13.935], [8.124, 7.084, 24.712], [6.679, 3.585, 23.196], [10.519, 8.834, 22.69], [6.836, 0.155, 21.098], [1.416, 7.189, 21.168], [9.274, 4.524, 20.394], [1.961, 4.096, 14.758], [1.521, 1.512, 18.614], [0.8, 8.134, 14.299], [4.345, 0.158, 19.967], [6.766, 7.347, 16.425], [9.159, 6.524, 15.586], [4.253, 1.408, 17.272], [6.379, 2.87, 16.121], [4.282, 0.25, 14.642], [3.152, 6.819, 17.707], [6.724, -0.176, 16.091], [4.289, 9.327, 17.198], [6.708, 8.918, 18.714], [8.704, 1.484, 15.118], [9.336, 4.39, 11.468], [9.588, 1.883, 20.219]]}, "run_times": ["melt and quench of 2 cells with the learned potential PET-MAD, 64 runs (160 atoms): 1,939 to 7,159 s each on 4 vCPUs (AMD EPYC, Intel Xeon).", "r²SCAN relaxation, 127 runs (160 atoms): 325 to 2,593 s each on 16 vCPUs (AMD EPYC, Intel Xeon).", "HSE06 single point, 4 runs (160 atoms): 514 to 801 s each on 16 vCPUs (AMD EPYC, Intel Xeon)."]}